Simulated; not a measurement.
{"material": "amorphous Zn₅₇Si₃₀Ge₁₃ oxide", "nominal_atomic_percent": {"Ge": 5.35, "O": 58.85, "Si": 12.35, "Zn": 23.46}, "how_its_cells_were_made": "The learned potential PET-MAD-S 1.6 cooled 6 melts of about 99 atoms (starting temperature 3300 to 4000 K) at 73 to 87 K/ps, with its pressure corrected to DFT's, to 45% of their starting temperature, and then to 300 K in a few ps. VASP, in r²SCAN+rVV10 without spin, then relaxed each glass's atoms and volume at 0 K. Springs kept the hot anions from pairing. So fast a quench leaves more disorder than a real glass has, and the composition may really crystallise or unmix.", "cell": "Number 4 of 6. One cell's values scatter about the glass's.", "atoms_in_the_cell": {"Ge": 5, "O": 57, "Si": 12, "Zn": 23}, "structure": {"method": "A learned potential's quench, last relaxed in r²SCAN+rVV10 by our DFT code.", "cubic_cell_side_angstrom": 10.669, "positions_angstrom": {"Ge": [[9.22, 5.73, 0.05], [10.5, 7.79, 8.68], [7.61, 7.14, 7.57], [6.22, 0.8, 0.24], [3.65, 3.77, 0.63]], "O": [[6.67, 3.54, 3.16], [0.04, 5.97, 9.78], [7.62, 7.47, 5.83], [5.34, 9.66, 4.19], [2.41, 0.37, 3.19], [4.99, 5.69, 3.06], [1.91, 5.86, 3.68], [3.33, 9.88, 5.92], [2.47, 3.46, 8.09], [7.25, 8.53, 8.58], [1.07, 0.16, 7.38], [1.1, 7.5, 7.49], [4.04, 8.7, 8.58], [6.42, 5.97, 7.97], [2.23, 4.6, 0.28], [6.73, 2.38, 10.56], [5.97, 4.79, 5.34], [9.29, 0.53, 6.2], [6.39, 10.5, 6.48], [10.06, 10.2, 2.49], [5.17, 3.42, 8.07], [3.46, 3.84, 5.54], [5.04, 4.81, 0.28], [10.33, 2.97, 10.55], [5.27, 0.75, 1.71], [9.72, 4.93, 1.59], [8.09, 4.69, 9.91], [8.39, 8.36, 3.47], [5.43, 8.08, 0.23], [0.81, 3.38, 2.41], [3.64, 3.18, 2.35], [3.79, 2.38, 10.16], [1.3, 2.19, 5.22], [4.48, 7.66, 5.86], [9.86, 6.49, 4.64], [2.96, 7.0, 1.43], [3.77, 1.26, 7.66], [0.05, 9.42, 5.2], [3.3, 5.81, 7.32], [7.51, 0.6, 4.04], [5.2, 1.58, 4.84], [10.09, 2.86, 7.1], [7.65, 2.6, 6.02], [9.69, 9.21, 7.73], [1.05, 4.66, 6.27], [5.36, 10.49, 9.71], [0.88, 8.03, 2.44], [8.61, 7.28, 0.61], [9.87, 3.71, 4.6], [7.58, 5.94, 3.57], [9.02, 2.37, 2.11], [7.64, 10.38, 0.43], [3.09, 8.33, 3.72], [8.28, 1.41, 8.4], [9.29, 6.66, 7.85], [0.21, 8.63, 10.15], [3.2, 9.53, 0.32]], "Si": [[8.35, 7.08, 4.42], [10.19, 3.31, 1.48], [10.53, 10.14, 6.66], [3.85, 2.58, 8.55], [2.24, 7.22, 2.86], [4.09, 8.88, 4.89], [0.22, 3.27, 5.75], [6.29, 5.0, 3.77], [4.48, 9.12, 10.06], [2.64, 4.47, 6.77], [8.76, 1.92, 6.94], [6.16, 0.25, 4.91]], "Zn": [[8.85, 0.59, 1.58], [6.18, 4.55, 9.39], [2.4, 0.92, 6.26], [2.99, 7.76, 7.3], [1.9, 2.14, 3.27], [5.28, 2.23, 2.97], [1.75, 8.17, 0.4], [1.03, 9.81, 3.55], [9.0, 10.05, 4.22], [4.83, 6.5, 1.23], [0.05, 5.12, 3.44], [3.6, 10.53, 1.88], [8.49, 2.71, 9.87], [5.68, 3.01, 6.15], [7.82, 10.22, 7.88], [1.0, 4.2, 9.62], [7.31, 8.49, 10.55], [8.21, 2.65, 4.02], [4.7, 10.24, 7.45], [9.65, 8.35, 1.9], [0.07, 6.47, 6.27], [3.46, 4.66, 3.78], [5.11, 5.99, 6.53]]}}, "density": {"method": "The volume that VASP's r²SCAN+rVV10 gave after the learned potential's quench.", "known_error": "It was 4% from the measured density (root mean square) in 45 oxide glasses and dense films.", "g_per_cm3": 4.26}, "thermal_conductivity": {"method": "Calculated by the harmonic theory of Allen and Feldman, in r²SCAN+rVV10 without spin, by our plane-wave PAW DFT code. That relaxed the cell's atoms again at its volume, to 0.003 eV/Å, and found its force constants by perturbation theory, at 500 eV and Γ. They were interpolated to 4×4×4 wavevectors, with the long-ranged forces of the Born charges. A mode's diffusivity sums its couplings to the others by the heat flux, and we gave that sum's delta function a Gaussian's standard deviation of 1.2 meV, which is four spacings of the lower half of the modes. The modes have Bose–Einstein statistics, and the structure is frozen at every temperature. Anharmonicity, the long free paths of sound waves, any electrons' heat and a film's interfaces are left out.", "known_error": "It usually reads low, and it failed its check on films. For about 55 bulk oxide glasses at room temperature, it gave a median 0.8 of the measured value, and 0.65 to 1.1 for eight in ten. About a quarter of those were measured as diffusivities, which we multiplied by our own heat capacities. For 19 oxide and nitride films the median was 0.8 too, but that range was 0.5 to 1.6, and it predicted the changes between one laboratory's films no better than assuming none. In–Zn and In–Ga–Zn oxides read 0.45 to 0.75, and no oxide of Hf or Zr could be checked. Other temperatures are nearly unchecked, and the cold values can be much lower still, as Si₃N₄'s was at 100 K.", "at_300_k_w_per_m_k": 0.628, "along_x_y_and_z_at_300_k_w_per_m_k": [0.633, 0.642, 0.61], "by_temperature_w_per_m_k": {"100 K": 0.383, "150 K": 0.488, "200 K": 0.553, "250 K": 0.597, "300 K": 0.628, "400 K": 0.67, "500 K": 0.694, "600 K": 0.71}}, "dielectric_response": {"method": "Perturbation theory in r²SCAN+rVV10 by our DFT code, on a shifted 2×2×2 mesh, with the ions' part from the harmonic modes at Γ. One soft mode can dominate that part in a cell.", "known_error": "These weren't themselves checked against measurements. In 356 oxide cells both constants were a median 2% above those of a method in VASP, whose static constant erred by about 25% against measured oxides. That one was 1.6 to 1.8 times too high for five of nine films with much La or Zr, and only 0.4 to 0.6 of the four highest measured constants, those of Nb₂O₅, SrTa₂O₆, LaLuO₃ and a bismuth borate.", "electronic_dielectric_constant": 3.1, "static_dielectric_constant": 8.79, "mean_born_charges_e": {"Ge": 3.27, "O": -1.8, "Si": 3.13, "Zn": 2.12}}, "run_times": ["r²SCAN+rVV10 relaxation, perturbation theory with a field and Allen–Feldman sums in our DFT code (97 atoms): 467 s on 16 vCPUs (AMD EPYC)."]}